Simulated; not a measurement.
{"formula": "C28H24N2S2", "space_group": "P-1", "property": "refractive index and optical absorption", "method": {"name": "r²SCAN+rVV10 by independent particles, moved to HSE06's gap, without excitons, local fields, phonons or spin–orbit coupling", "program": "dft", "known_error": "In our tests on three crystals of molecules or rare-gas atoms the refractive index was 6 to 9% too high, partly because their relaxed cells are denser than the measured ones."}, "notes": ["Local fields, which are strong in a molecule or a molecular ion, would lower the index most along its bonds, and can halve the birefringence.", "The onsets rest on HSE06's gap, which is too narrow in such crystals, and leave out excitons, which lower a real edge and so take back much of that error, or reverse it. In our two tests, that gap lay 0.3 and 0.4 eV above the measured edge of absorption.", "Coordinates of k are in the reciprocal axes of the conventional cell.", "The remaining notes are on the crystal's structure and ground state.", "In a crystal of molecules, the gap in r²SCAN+rVV10 was typically 35 to 45% narrower than by G₀W₀ in our tests."], "structure": {"cell": {"a": 7.12, "b": 7.722, "c": 11.433, "alpha": 90.65, "beta": 95.45, "gamma": 117.97}, "sites": [["C", "2i", 0.0329, 0.3134, 0.2918], ["C", "2i", 0.0184, 0.857, 0.6501], ["C", "2i", 0.0645, 0.5708, 0.6867], ["C", "2i", 0.1671, 0.9151, 0.5684], ["C", "2i", 0.2162, 0.8885, -0.0061], ["C", "2i", 0.2116, 0.6259, 0.6019], ["C", "2i", 0.2304, 0.705, 0.1712], ["C", "2i", 0.2457, 0.0599, 0.9421], ["C", "2i", 0.2593, 0.7982, 0.5439], ["C", "2i", 0.2771, 0.8924, 0.1137], ["C", "2i", 0.3104, 0.5066, 0.5735], ["C", "2i", 0.3376, 0.2369, 0.0094], ["C", "2i", 0.3713, 0.0707, 0.1808], ["C", "2i", 0.4034, 0.2426, 0.1287], ["H", "2i", 0.0576, 0.0544, 0.3304], ["H", "2i", 0.1467, 0.3532, 0.2278], ["H", "2i", 0.1467, 0.7506, 0.9409], ["H", "2i", 0.2104, 0.0499, 0.5243], ["H", "2i", 0.1961, 0.0554, 0.8491], ["H", "2i", 0.2112, 0.5908, 0.1067], ["H", "2i", 0.2479, 0.359, 0.6053], ["H", "2i", 0.3536, 0.7247, 0.2427], ["H", "2i", 0.3703, 0.8362, 0.4783], ["H", "2i", 0.3554, 0.3688, 0.9685], ["H", "2i", 0.4209, 0.0745, 0.274], ["H", "2i", 0.4798, 0.381, 0.1814], ["N", "2i", 0.4676, 0.5694, 0.5102], ["S", "2i", 0.0205, 0.3644, 0.7665]], "relaxed_in": "r²SCAN+rVV10", "starting_structure": "a measured one from the Crystallography Open Database"}, "values": {"refractive_index_at_long_wavelengths": 1.92, "electronic_permittivity": 3.71, "refractive_index_at_589_nm": 2.05, "refractive_index_at_589_nm_by_polarisation": {"at 53° from c": 1.7, "at 37° from b": 2.1, "at 33° from a": 2.37}, "birefringence_at_long_wavelengths": 0.42, "birefringence_at_589_nm": 0.664, "abbe_number": 5.7, "onset_of_direct_absorption_at_1_per_μm_eV": 2.93, "onset_above_band_gap_eV": 0.19, "onset_of_direct_absorption_at_10_per_μm_eV": 2.93, "direct_absorption_at_589_nm_per_μm": 0, "efficiency_of_an_ideal_solar_cell_0.5_μm_thick_by_direct_absorption_percent": 5.1}, "ground_state": {"method": "r²SCAN+rVV10", "program": "dft", "energy_above_hull_meV_per_atom": 201, "magnetic_order": "none"}, "notes_on_the_results": {"notes": ["Every transition is moved up by 0.70 eV, which makes the least direct gap 2.93 eV, as in HSE06. The band gap in HSE06 is 2.73 eV, and without phonons nothing is absorbed between the two.", "The transition across r²SCAN+rVV10's least direct gap, at a point near k = (−0.04, 0.4, 0.18), is allowed: its Kane energy 2|p|²/m is 1.09 eV, as a mean over polarisations.", "Some polarisation reaches 1 per μm at 2.93 eV, and at 4.61 eV all of them do, a spread of 1.69 eV. The first polarisation lies at 28° from a and the last at 50° from c, 88° apart.", "Up to 10 eV, the mean ε₂, smoothed by 0.1 eV, has peaks of 5.3 at 3.0 eV, 2.6 at 3.7 eV, 2.4 at 4.8 eV and 5.8 at 6.0 eV.", "The mean indices, the absorption, its onsets and the efficiency are from n and k averaged over the three principal polarisations, whose permittivities are the eigenvalues of the complex tensor. The electronic permittivity is the mean of those eigenvalues in the static limit, and so needn't be the mean index squared.", "Sunlight (AM1.5G) offers 3.7 mA/cm² above the band gap of 2.73 eV, of which a film 500 nm thick on a mirror, with no reflection at its front, absorbs 2.3 by direct transitions. With only the radiative loss of a perfect absorber with that gap, a film's efficiency would be 5.1%.", "The remaining notes are on the crystal's structure and ground state.", "Its volume ends 7% smaller than in the measured structure from which it began. The calculation leaves out thermal and zero-point expansion."]}, "run_times": {"this_property": ["HSE06 single point with band energies (56 atoms, 18 k-points, bands at 8 k-points): 45 s on 32 vCPUs (Intel Xeon).", "r²SCAN+rVV10 single point with independent-particle optics (56 atoms, 32 k-points, 214 bands, k·p interpolation between the k-points): 49 s on 16 vCPUs (AMD EPYC).", "r²SCAN+rVV10 single point with independent-particle optics (56 atoms, 32 k-points, 1 k-point for the optics, 73 empty bands): 27 s on 16 vCPUs (Intel Xeon).", "Together these used 44 vCPU-minutes."]}}